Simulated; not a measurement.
{"formula": "CaGe2NbO7", "space_group": "C2", "property": "lattice thermal conductivity", "of": {"temperature_K": 600}, "method": {"name": "the phonons' Boltzmann equation with three-phonon, four-phonon and isotope scattering but none by spins, and wave-like tunnelling between branches, on forces from r²SCAN", "program": "The DFT code, phono3py 4.13 and FourPhonon 1.3, with our own scripts for the force constants", "known_error": "In our tests near 300 K, some in PBEsol, crystals that were too anharmonic for this method or had imaginary modes came out at 0.3 to 4 times the measured value."}, "notes": ["The crystal is taken as perfectly ordered, and any mixing of its elements on one kind of site, as in a solid solution, would usually lower the conductivity, and greatly if their masses differ widely.", "The forces are those of the ferromagnetic state that was calculated, at 0 K. Heat that the spins carry is left out, and so is their scattering of phonons. That scattering would lower the lattice's part, above all where the spins are disordered. In our test at 300 K, MnF₂, MnO and MnTe, and NiO and Fe₂O₃ with a U, came out at 0.7 to 1.4 times their measured conductivities, but Cr₂O₃ at 3.4 times.", "An element's sites are numbered in the order in which the structure lists them.", "Wavevectors q are in the reciprocal axes of the conventional cell.", "The remaining notes are on the crystal's structure and ground state.", "r²SCAN can choose the wrong magnetic order, or give one to a crystal that really has none."], "caution": "Some of these results are doubtful; see the notes after them.", "values": {"conductivity_W_per_m_K": null}, "structure": {"cell": {"a": 6.924, "b": 8.741, "c": 4.84, "beta": 100.25}, "sites": [["Ca", "2a", 0, 0, 0], ["Ge", "4c", 0.2214, 0.2833, 0.4213], ["Nb", "2a", 0, 0.6082, 0], ["O", "2b", 0, 0.2068, 0.5], ["O", "4c", 0.1113, 0.7926, 0.2665], ["O", "4c", 0.1919, 0.4535, 0.2333], ["O", "4c", 0.2234, 0.6332, 0.7972]], "relaxed_in": "r²SCAN", "starting_structure": "a calculated one from the Alexandria database"}, "ground_state": {"method": "r²SCAN", "program": "dft", "energy_above_hull_meV_per_atom": 105, "magnetic_order": "ferromagnetic"}, "notes_on_the_results": {"notes": ["The conductivity isn't settled, since at 600 K the calculated widths of its phonons are on average 12.5% of their frequencies, and we trust this perturbation theory only up to 8%. Without four-phonon scattering, whose calculated rates are unsure once they are so high, the mean width would be 8.2%. The fitted force constants give no imaginary phonon.", "The solution itself came to 1.37 W/(m K), as a mean over directions. That and the figures below may be far off, and count as no values. In our tests, crystals that were too anharmonic mostly came out at 0.4 to 0.9 times their measured conductivities, but CuI at 4 times. The force constants were fitted to the forces in 142 randomly displaced supercells, with Born charges found by perturbation theory with PBEsol+U, on the crystal as relaxed in that, with a U of 3.5 eV on Nb.", "By direction, the solution came to 1.50 W/(m K) along a, 1.15 along b and 1.44 along c, and its principal values are 1.15, 1.40 and 1.56. The lowest lies along b.", "The heat capacity is 2.89 MJ/(m³ K). In displacements as large as classical thermal motion's, the cubic forces are 23% of the harmonic ones. The strongest bonds set that figure, which says little of a loosely held atom. Over all the modes, most of which carry little heat, the phonons' widths are on average 12.5% of their frequencies, and would be 8.2% without four-phonon scattering. Four-phonon collisions make 34% of the scattering of those that carry the heat.", "Half of the heat is carried by phonons below 121 cm⁻¹, and nine tenths below 448, in a spectrum that reaches 898 and whose widest gap runs from 583 to 677. Half is carried by free paths of over 0.69 nm, in modes that hold 4.9% of the heat capacity. Half is carried by phonons that are faster than 2.3 km/s, and half by those that live longer than 0.33 ps. These medians follow whichever modes still carry the heat, so more scattering can raise them.", "By frequency, in steps of 100 cm⁻¹ from zero, the shares of the heat are 44, 19, 17, 8, 4 and 3%, with 5% above 600. By branch, counted from the lowest at each wavevector, the first 6 carry 17, 17, 13, 4, 1 and 2%, and the other 27 together 46%.", "These are the 8 modes with the largest shares of the heat on this mesh of 770 wavevectors, each with its number of equivalent wavevectors, its frequency, speed and lifetime, and their joint share: branch 3 at q = (0, 1/5, 0), ×2, 45 cm⁻¹, 5.6 km/s, 3.8 ps, 3.5%; branch 1 at q = (1/7, 0, 0), ×2, 26 cm⁻¹, 4.0 km/s, 6.9 ps, 2.8%; branch 3 at q = (0, 0, 1/11), ×2, 41 cm⁻¹, 6.3 km/s, 2.3 ps, 1.9%; branch 2 at q = (0, 1/5, 1/11), ×4, 36 cm⁻¹, 4.0 km/s, 2.5 ps, 1.8%; branch 1 at q = (1/7, 0, −1/11), ×2, 19 cm⁻¹, 3.2 km/s, 6.3 ps, 1.5%; branch 3 at q = (1/7, 0, 0), ×2, 50 cm⁻¹, 6.9 km/s, 1.2 ps, 1.4%; branch 1 at q = (0, 0, 1/11), ×2, 15 cm⁻¹, 4.2 km/s, 3.6 ps, 1.4%; branch 1 at q = (0, 1/5, 1/11), ×4, 22 cm⁻¹, 2.8 km/s, 3.0 ps, 1.0%. The modes nearest Γ also stand for the longer waves that the mesh misses, so their shares, and those of the lowest frequencies, depend on the mesh. The four-phonon rates are sampled at random, so the lifetime and share of a mode that is scattered mostly that way can be far off.", "It would be 29% higher without four-phonon scattering, the same with one isotope of each element, and the same by relaxation times, which treat every collision as resisting the flow. Tunnelling between modes gives 60% of it, or 0.82 W/(m K), which is left out of the shares of the heat above. Our own correction for the longest sound waves, which phono3py's mesh samples poorly, gives 4% of the conductivity. In grains of 100 nm, whose walls scatter every phonon, it is 1.35 W/(m K), or 99% as much. That includes 0.82 W/(m K) of tunnelling, which was calculated again with the walls' scattering added to the modes' widths. Of the heat in those grains, tunnelling aside, half is carried below 134 cm⁻¹ and nine tenths below 464, and the lowest three branches carry 44%. With tunnelling, the conductivity within such a grain is 1.48 W/(m K) along a, 1.13 along b and 1.42 along c. Tunnelling isn't calculated again for the mean values without four-phonon scattering and with one isotope of each element, but is held at 0.82 W/(m K).", "By the fitted force constants, the lowest optical mode at Γ is 74 cm⁻¹, with 67% of its kinetic energy on Ca and 24% on O (14% on O1); and the lowest mode of the waves that double the cell, at q = (1/2, 1/2, 0), is 51 cm⁻¹, with 31% of its kinetic energy on Ca, 30% on Ge, 23% on O and 16% on Nb. A mode can be low because its atoms are heavy, so these shares needn't show which atom is held most loosely.", "At 600 K its phonons are strongly damped. Heat then also shifts their frequencies, which is left out, and can change the value by a third or more.", "A separate calculation of its harmonic spectrum, by frozen waves, found no imaginary mode at its own wavevectors.", "The remaining notes are on the crystal's structure and ground state.", "Without a U, the gap in r²SCAN of a compound with moments on an open d shell can be several times too narrow."]}, "run_times": {"this_property": ["Drawing of randomly displaced supercells: 2 s on 4 vCPUs (AMD EPYC).", "r²SCAN single point, 146 runs (spin-polarised): from 12 s (33 atoms, 16 k-points) to 2.4 min (55 atoms, 36 k-points) on 16 vCPUs, summing to 88 min.", "PBEsol+U single point, 5 runs (11 atoms, spin-polarised): from 13 s (36 k-points, light settings) to 56 s (288 k-points) on 4 vCPUs (Intel Xeon), summing to 2.0 min.", "PBEsol+U search for the lowest filling of the orbitals, 2 runs (11 atoms, 3×3×3 k-mesh, spin-polarised, light settings): 16 to 55 s each on 4 vCPUs (Intel Xeon).", "PBEsol+U relaxation (11 atoms, 75 k-points, spin-polarised, 6 steps): 15 s on 16 vCPUs (Intel Xeon).", "PBEsol+U single point with band energies, 2 runs (11 atoms, 288 k-points, spin-polarised): 14 s (bands at 15 k-points) and 26 s (bands at 132 k-points) on 16 vCPUs (Intel Xeon).", "PBEsol+U DFPT permittivity and Born charges with their ground state (11 atoms, 120 k-points, further k-points of its own for the field's response, spin-polarised): 42 s on 16 vCPUs (Intel Xeon).", "phono3py and FourPhonon, phonon Boltzmann transport with three-phonon scattering and randomly sampled four-phonon processes, after a fit of force constants to given forces (11 atoms, 770 three-phonon q-points): 7.3 min on 16 vCPUs (AMD EPYC).", "Together these used 26 vCPU-hours."]}}